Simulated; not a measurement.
{"formula": "Ca2InAlO5", "space_group": "Cmc2_1", "property": "second-order optical susceptibility", "method": {"name": "r²SCAN perturbation theory to third order, for the electrons at low frequency with the ions held", "program": "The DFT code, with our own scripts for the figures over directions", "known_error": "In our tests on 17 crystals with gaps over 1.5 eV in r²SCAN, a main entry was typically 15% from the one measured with infrared light and at worst 3 times it, in NaNO₂, and small entries were far rougher."}, "notes": ["The response has local fields but no excitons, and keeps r²SCAN's own gap, which is about 3.7 eV on its k-mesh, though a mesh can miss the band edges.", "d is half of χ⁽²⁾, in Voigt's notation with x, y and z along a, b and c. Symmetry, and Kleinman's at low frequency, gives the entries that aren't listed, and all change sign in the inverted crystal.", "A powder's d is Kurtz and Perry's root mean square over orientations, which ignores phase matching. The largest d is a size, without its sign.", "Miller's ratio is the powder's d over the cube of the mean linear susceptibility.", "The remaining notes are on the crystal's structure and ground state.", "The gap in r²SCAN is typically 20 to 30% too narrow, by our tests."], "values": {"powder_d_pm_per_V": 0.69, "largest_d_with_pump_and_harmonic_polarised_alike_pm_per_V": 0.95, "light_polarised_for_that_d": "at θ = 57° from z and φ = 90° from x", "d_pm_per_V": {"d32": 0.87, "d31": -0.73, "d33": -0.32}, "refractive_indices_for_light_polarised": {"along a": 1.924, "along b": 1.909, "along c": 1.868}, "miller_ratio_pm_per_V": 0.039}, "structure": {"cell": {"a": 3.238, "b": 12.924, "c": 10.395}, "sites": [["Ca", "4a", 0, 0.094, 0], ["Ca", "4a", 0, 0.1472, 0.372], ["In", "4a", 0, 0.2156, 0.6545], ["Al", "4a", 0, 0.4749, 0.2334], ["O", "4a", 0, 0.0447, 0.6563], ["O", "4a", 0, 0.2748, 0.0123], ["O", "4a", 0, 0.3232, 0.2845], ["O", "4a", 0, 0.3802, 0.6815], ["O", "4a", 0, 0.49, 0.8981]], "relaxed_in": "r²SCAN", "starting_structure": "a calculated one from the Alexandria database"}, "ground_state": {"method": "r²SCAN", "program": "dft", "energy_above_hull_meV_per_atom": 56, "magnetic_order": "none"}, "run_times": {"this_property": ["r²SCAN DFPT Raman tensors and χ⁽²⁾ with their ground state (18 atoms, 50 k-points, 147-point k-mesh for the density and further k-points of its own for the field's response): 2.3 min on 16 vCPUs (Intel Xeon)."]}}